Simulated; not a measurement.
{"formula": "Ag2Co2F7", "space_group": "I4_1/amd", "property": "magnetic ordering temperature, exchange couplings and magnons", "method": {"name": "r²SCAN linear response, with a classical Monte Carlo", "program": "The DFT code and UppASD 6.0.2"}, "notes": ["The spins are turned slightly, with all the electrons free to relax, and the energy is mapped on E = −Σ J e·e over pairs of unit vectors, so a positive J favours parallel spins.", "The response leaves out the U with which the crystal was relaxed.", "The Curie–Weiss temperature is much rougher than an ordering temperature, and can have the wrong sign where couplings compete.", "A coupling's neighbours are the number of such pairs that an atom of its first site has, on average.", "An element's sites are numbered as they come in the structure.", "The remaining notes are on the crystal's structure and ground state.", "r²SCAN+U can choose the wrong magnetic order, or give one to a crystal that really has none.", "With a U, an order of the d orbitals can distort a crystal far more than it really does."], "caution": "Some of these results are doubtful; see the notes after them.", "values": {"neel_temperature_K": 21, "mean_field_temperature_K": 39, "curie_weiss_temperature_K": -36, "model_keeps_the_order": true, "magnon_bandwidth_meV": 10, "fastest_magnon_speed_km_per_s": 3.2, "slowest_magnon_speed_km_per_s": 2.0, "mean_spins_with_what_they_induce_μB": {"Co": 3.61}, "chief_couplings": [{"pair": "Co–Co", "distance_Å": 3.68, "neighbours": 4, "spins": "opposed", "J_meV": -3.12}, {"pair": "Co–Co", "distance_Å": 3.71, "neighbours": 2, "spins": "parallel", "J_meV": -3.06}, {"pair": "Co–Co", "distance_Å": 6.37, "neighbours": 4, "spins": "parallel", "J_meV": 0.48}, {"pair": "Co–Co", "distance_Å": 6.41, "neighbours": 8, "spins": "opposed", "J_meV": 0.13}, {"pair": "Co–Co", "distance_Å": 7.37, "neighbours": 4, "spins": "parallel", "J_meV": 0.49}, {"pair": "Co–Co", "distance_Å": 7.37, "neighbours": 4, "spins": "parallel", "J_meV": 0.06}, {"pair": "Co–Co", "distance_Å": 7.41, "neighbours": 2, "spins": "parallel", "J_meV": 0.37}, {"pair": "Co–Co", "distance_Å": 7.41, "neighbours": 2, "spins": "parallel", "J_meV": 0.25}]}, "structure": {"origin_choice": 2, "cell": {"a": 7.412, "c": 10.355}, "sites": [["Ag", "8c", 0, 0, 0], ["Co", "8d", 0, 0, 0.5], ["F", "4a", 0, 0.75, 0.125], ["F", "8e", 0, 0.25, 0.1795], ["F", "16g", 0.3009, 0.5509, 0.875]], "relaxed_in": "r²SCAN+U (U = 2.3 eV on Co)", "starting_structure": "a guess, made by putting other elements into another crystal's structure, and relaxing or resizing it with learned potentials"}, "ground_state": {"method": "r²SCAN+U", "program": "dft", "energy_above_hull_meV_per_atom": 0, "magnetic_order": "antiferromagnetic"}, "notes_on_the_results": {"notes": ["An oxide or a halide without a gap is often a false metal, whose couplings can be far from the real crystal's.", "In this calculation it is a metal. The moment on F2 (0.14 μB) counts as induced, and not as a spin. Induced moments are by Hirshfeld's partitioning.", "All of one atom's couplings add up to: Co +10.1 meV. In such a sum each counts as positive where it favours this order. The model fades them out between 12 and 24 Å, and each sum is of the faded ones, though the chief couplings are given whole. In the model, parallel spins lie 9.6 meV per spin above this order, with the structure held.", "In the model this order is stable against every small turn, so no spiral, canting or other order lies lower.", "Couplings that oppose this order cancel 47% of those that favour it. The Monte Carlo's figure is sensitive to errors in that share.", "The magnons are from linear spin-wave theory without anisotropy. The higher magnons would be broadened by the electrons' spin flips.", "The response is on a k-mesh of 343 points, with a smearing of 0.1 eV.", "A metal's distant couplings converge slowly. In our test on 142 metals of up to 16 atoms, by the force theorem, a k-mesh 1.5 times as fine, with the couplings faded out by 36 Å, changed the mean-field temperature by a median 1%. It changed those stiffnesses and magnon speeds that we would give as values by a median 3%, and one in ten by over 14%, and it reversed the order's stability against small turns in 9 of the metals.", "The remaining notes are on the crystal's structure and ground state.", "The crystal's relaxation began in space group Fd-3m with 22 atoms in the primitive cell, and didn't keep that symmetry.", "The ground state's Fermi level lies about 0.3 eV below a gap of about 2.2 eV, with 2 holes between them for every 22 atoms.", "The crystal comes out as a metal with its U, which suits insulators: a U favours moments, and an order of charges or orbitals that would open a gap can be missed."]}, "run_times": {"this_property": ["r²SCAN single point (22 atoms, 75 k-points, spin-polarised, light settings): 20 s on 16 vCPUs (AMD EPYC).", "r²SCAN single point with exchange couplings (22 atoms, 7×7×7 k-mesh, spin-polarised): 13 min on 16 vCPUs (Intel Xeon).", "UppASD, classical Heisenberg Monte Carlo temperature scan with the model's ground state and spin waves (4 spins and 1,564 couplings per cell, supercells of some thousands of spins): 3.7 min on 2 vCPUs (AMD EPYC).", "Together these used 3.8 vCPU-hours."]}}